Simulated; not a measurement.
{"series": "Loss of NMe3 from MCl5(NMe3) as a neutral molecule, in the gas", "what_changes": "the central atom, M", "about": "These values are gathered from the members' own records, and the series may have further members that aren't given here. A pair of members is compared in the methods that have both. The methods disagree on it if two put it in opposite orders, each by more than any stated margin, and it's otherwise too close to tell if one is within that margin. Signs are counted likewise. A percentage is null where the mean size is within the margin. Agreement between methods doesn't show that they're right.", "quantities": [{"quantity": "the reaction's enthalpy at 298 K, in kJ/mol", "methods_and_checks": ["Single points, in Gaussian bases, on PBE0-D3(BJ) structures, with shared vibrational and spin–orbit terms. CCSD(T) is in a triple-zeta basis, with MP2's correction to quadruple zeta. A member may never have been made. The check that follows covers only the members that are marked as within it. On 25 measured binding enthalpies of neutral ligands (mostly CO on transition metals, and amines and ethers on group 13), ωB97M-V is off by a mean of 13 kJ/mol (12%), and misses the marks that were set beforehand."], "members": [{"member": "NbCl5(NMe3)", "ωB97M-V": 93.4, "PBE0-D3(BJ)": 85.3, "r²SCAN-D4": 82.8, "ωB97M(2)": 100.5, "CCSD(T)": 102.2}, {"member": "TaCl5(NMe3)", "ωB97M-V": 102.8, "PBE0-D3(BJ)": 93.0, "r²SCAN-D4": 89.1, "ωB97M(2)": 109.6, "CCSD(T)": 109.3}, {"member": "MoCl5(NMe3)", "note": "It's within the check.", "ωB97M-V": 85.7, "PBE0-D3(BJ)": 81.7, "r²SCAN-D4": 80.3, "ωB97M(2)": 96.1, "CCSD(T)": 96.0}, {"member": "WCl5(NMe3)", "note": "It's within the check. WCl5 has a degenerate ground state, whose spin–orbit lowering (about 13 kJ/mol to first order) is treated only roughly, and may be missed in part or wholly. Every method shares that error.", "ωB97M-V": 101.3, "PBE0-D3(BJ)": 93.9, "r²SCAN-D4": 90.5, "ωB97M(2)": 110.2, "CCSD(T)": 108.6}], "agreement": {"margin": 4.0, "all methods": {"on_each_member's_sign": {"agree": 4, "disagree": 0}, "on_each_pair's_order": {"agree": 4, "disagree": 0, "too_close_to_tell": 2}}, "PBE0-D3(BJ) against ωB97M-V": {"on_each_member's_sign": {"agree": 4, "disagree": 0}, "on_each_pair's_order": {"agree": 4, "disagree": 0, "too_close_to_tell": 2}, "mean_difference": -7.32, "mean_absolute_difference_as_percent_of_the_mean_size": 7.6, "mean_absolute_difference_in_changes_between_members_as_percent_of_their_mean_size": 30.6}, "r²SCAN-D4 against ωB97M-V": {"on_each_member's_sign": {"agree": 4, "disagree": 0}, "on_each_pair's_order": {"agree": 4, "disagree": 0, "too_close_to_tell": 2}, "mean_difference": -10.1, "mean_absolute_difference_as_percent_of_the_mean_size": 10.6, "mean_absolute_difference_in_changes_between_members_as_percent_of_their_mean_size": 42.4}, "ωB97M(2) against ωB97M-V": {"on_each_member's_sign": {"agree": 4, "disagree": 0}, "on_each_pair's_order": {"agree": 5, "disagree": 0, "too_close_to_tell": 1}, "mean_difference": 8.3, "mean_absolute_difference_as_percent_of_the_mean_size": 8.7, "mean_absolute_difference_in_changes_between_members_as_percent_of_their_mean_size": 21.3}, "CCSD(T) against ωB97M-V": {"on_each_member's_sign": {"agree": 4, "disagree": 0}, "on_each_pair's_order": {"agree": 5, "disagree": 0, "too_close_to_tell": 1}, "mean_difference": 8.22, "mean_absolute_difference_as_percent_of_the_mean_size": 8.6, "mean_absolute_difference_in_changes_between_members_as_percent_of_their_mean_size": 21.8}}}, {"quantity": "the length of the bond that breaks, in Å", "methods_and_checks": ["Relaxed in PBE0-D3(BJ), in the DFT code. On 33 measured gas-phase bond lengths, PBE0-D3(BJ) is off by a mean of 0.009 Å (0.5%), and passes the marks that were set beforehand."], "members": [{"member": "NbCl5(NMe3)", "PBE0-D3(BJ)": 2.528}, {"member": "TaCl5(NMe3)", "PBE0-D3(BJ)": 2.491}, {"member": "MoCl5(NMe3)", "PBE0-D3(BJ)": 2.451}, {"member": "WCl5(NMe3)", "PBE0-D3(BJ)": 2.415}]}]}